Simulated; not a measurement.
{"formula": "CsNdS4", "space_group": "P4/nbm", "property": "refractive index and optical absorption", "method": {"name": "r²SCAN+rVV10 by independent particles, moved to HSE06's gap, without excitons, local fields, phonons or spin–orbit coupling", "program": "our DFT code", "known_error": "We have no test with 4f electrons held in the core, and in our tests on 54 other crystals with direct gaps over 1.2 eV, it missed the refractive index measured below the gap by 3% on average."}, "notes": ["Local fields, which are strong in a molecule or a molecular ion, would lower the index most along its bonds, and can halve the birefringence. The 4f electrons of Nd are held in the core, so every transition from or to them is missing, and the real crystal can absorb light below these onsets.", "The onsets share the error of HSE06's gap. In our tests on six semiconductors with 4f electrons in the core, HSE06's gap was narrower than the measured one, mostly an edge of absorption, by 0.35 eV on average and by up to 0.6.", "The remaining notes are on the crystal's structure and ground state.", "Nd is calculated as trivalent, with its 4f electrons held in the core, so their moment and levels are left out. Its PAW file is pslibrary's, regenerated with an added f projector that was set by agreement with VASP.", "The gap in r²SCAN+rVV10 is typically 20 to 30% too narrow, by our tests."], "structure": {"origin_choice": 2, "cell": {"a": 6.076, "c": 8.649}, "sites": [["Cs", "2a", 0.25, 0.25, 0], ["Nd", "2b", 0.25, 0.25, 0.5], ["S", "8m", 0.1276, 0.8724, 0.3059]], "relaxed_in": "r²SCAN+rVV10", "starting_structure": "a calculated one from the Alexandria database"}, "values": {"refractive_index_at_long_wavelengths": 2.31, "electronic_permittivity": 5.32, "refractive_index_at_589_nm": 2.43, "refractive_index_at_589_nm_by_polarisation": {"across c": 2.53, "along c": 2.22}, "birefringence_at_long_wavelengths": 0.261, "birefringence_at_589_nm": 0.307, "abbe_number": null, "onset_of_direct_absorption_at_1_per_μm_eV": 3.11, "onset_above_band_gap_eV": 1.06, "onset_of_direct_absorption_at_10_per_μm_eV": 3.66, "direct_absorption_at_589_nm_per_μm": 0, "efficiency_of_an_ideal_solar_cell_0.5_μm_thick_by_direct_absorption_percent": 3.2}, "ground_state": {"method": "r²SCAN+rVV10", "program": "our DFT code", "energy_above_hull_meV_per_atom": 10, "magnetic_order_without_4f_moments": "none"}, "notes_on_the_results": {"notes": ["Every transition is moved up by 0.64 eV, which makes the least direct gap 2.30 eV, as in HSE06. The band gap in HSE06 is 2.05 eV, and without phonons nothing is absorbed between the two.", "The transition across r²SCAN+rVV10's least direct gap, at Γ, is forbidden or nearly so: its Kane energy 2|p|²/m is under 0.01 eV. The first transition at that point whose mean Kane energy is 1 eV or more lies 2.06 eV higher.", "Direct absorption that is under 1 per μm, but can still matter in a thick piece, begins at the least direct gap of 2.30 eV.", "The polarisations' onsets lie close together: their spread, from where one reaches 1 per μm to where all do, is 0.02 eV.", "Up to 9 eV, the mean ε₂, smoothed by 0.1 eV, has peaks of 8.2 at 6.1 eV and 7.3 at 7.9 eV.", "The mean index rises by 0.1111 from 656 to 486 nm, for an Abbe number of 12.9, which doesn't count, since the crystal absorbs at or near those wavelengths.", "Sunlight (AM1.5G) offers 13.4 mA/cm² above the band gap of 2.05 eV, of which a film 500 nm thick on a mirror, with no reflection at its front, absorbs 2.0 by direct transitions. With only the radiative loss of a perfect absorber with that gap, a film's efficiency would be 3.2%."]}, "run_times": {"this_property": ["Our DFT code, HSE06 single point with band energies (12 atoms, 64 k-points, bands at 1 k-point): 2.5 min on 16 vCPUs (Intel Xeon).", "Our DFT code, r²SCAN+rVV10 single point with independent-particle optics (12 atoms, 64 k-points, 112 bands, k·p interpolation between the k-points): 94 s on 4 vCPUs (Intel Xeon).", "Our DFT code, r²SCAN+rVV10 single point with independent-particle optics (12 atoms, 64 k-points, 1 k-point for the optics, 32 empty bands): 36 s on 4 vCPUs (Intel Xeon).", "Together these used 49 vCPU-minutes."]}}